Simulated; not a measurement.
{"formula": "SrAlSiN3", "space_group": "P2_1", "property": "Seebeck coefficient against doping and temperature", "of": {"carriers": "holes"}, "method": {"name": "Boltzmann equation at a constant relaxation time, on r²SCAN's bands with spin–orbit coupling", "program": "The DFT code and BoltzTraP2 26.3.1", "known_error": "In our only tests with gaps over 1 eV in r²SCAN, on three oxides and TiCoSb, whose gaps reach 2.2 eV, it fell short of all 14 measured coefficients, typically by a third."}, "notes": ["BoltzTraP2 interpolated the bands from 430 k-points that symmetry leaves distinct, and misses further points near the edges by about 1 meV.", "Each mass is that of one parabolic band with as many holes and the same conductivity or Seebeck coefficient.", "The values without an axis are for grains of all orientations side by side. In so low a symmetry the axes are the conductivity's principal ones, which are found anew at each doping and temperature.", "While one sign of carrier conducts, the coefficient depends on how the relaxation time changes with energy, and not on its length. The second set of values has scattering in proportion to the density of states, which in doped crystals missed measurements by more, nearly always falling short, and sometimes had the wrong sign.", "The highest power factor is sought among the dopings of 10¹⁷ to 10²¹ per cm³ that give the coefficient the carriers' own sign, and leave the Fermi level within 0.5 eV of the gap.", "Doping only moves the Fermi level in the static crystal's bands, which is crude at 10²¹ per cm³. Phonon drag and polarons are left out, and whether the crystal can be so doped or so heated isn't calculated.", "The remaining notes are on the crystal's structure and ground state.", "The gap in r²SCAN is typically 20 to 30% too narrow, by our tests."], "structure": {"cell": {"a": 5.692, "b": 5.16, "c": 5.725, "beta": 119.35}, "sites": [["Sr", "2a", 0.1835, 0, 0.1891], ["Al", "2a", 0.4737, 0.982, 0.8266], ["Si", "2a", 0.1708, 0.4875, 0.5277], ["N", "2a", 0.1386, 0.1572, 0.6033], ["N", "2a", 0.2831, 0.5005, 0.2996], ["N", "2a", 0.3825, 0.6331, 0.8354]], "relaxed_in": "r²SCAN", "starting_structure": "a calculated one from the Materials Project"}, "values": {"net_doping_per_cm3": [1e+18, 1e+19, 1e+20, 1e+21], "seebeck_coefficient_microvolt_per_K": {"300 K": [526, 330, 147, 47], "600 K": [619, 422, 231, 88], "900 K": [680, 482, 288, 124]}, "seebeck_coefficient_with_scattering_by_density_of_states_microvolt_per_K": {"300 K": [478, 282, 108, 5], "600 K": [561, 363, 172, 24], "900 K": [611, 413, 218, 49]}, "seebeck_coefficient_by_axis_microvolt_per_K": {"best conducting": {"300 K": [525, 328, 146, 43], "600 K": [616, 418, 227, 78], "900 K": [670, 472, 278, 106]}, "second": {"300 K": [524, 327, 143, 36], "600 K": [610, 412, 220, 137], "900 K": [668, 470, 276, 180]}, "third": {"300 K": [542, 345, 162, 76], "600 K": [655, 458, 268, 76], "900 K": [737, 539, 345, 115]}}, "conductivity_over_relaxation_time_1e18_per_ohm_m_s": {"300 K": [0.028, 0.28, 2.8, 22], "600 K": [0.026, 0.26, 2.5, 20], "900 K": [0.023, 0.23, 2.2, 18]}, "conductivity_over_relaxation_time_by_axis_1e18_per_ohm_m_s": {"best conducting": {"300 K": [0.058, 0.58, 5.6, 43], "600 K": [0.052, 0.52, 5.1, 39], "900 K": [0.045, 0.44, 4.3, 33]}, "second": {"300 K": [0.018, 0.18, 1.8, 12], "600 K": [0.016, 0.16, 1.5, 11], "900 K": [0.013, 0.13, 1.3, 12]}, "third": {"300 K": [0.0086, 0.087, 0.9, 11], "600 K": [0.0094, 0.095, 0.97, 11], "900 K": [0.01, 0.1, 1.0, 9.6]}}, "fermi_level_below_the_valence_band_top_eV": {"300 K": [-0.09, -0.03, 0.05, 0.24], "600 K": [-0.25, -0.13, 0.01, 0.22], "900 K": [-0.42, -0.24, -0.06, 0.19]}, "conductivity_mass_in_electron_masses": {"300 K": [0.99, 0.99, 1.0, 1.3], "600 K": [1.1, 1.1, 1.1, 1.4], "900 K": [1.2, 1.2, 1.3, 1.5]}, "seebeck_mass_in_electron_masses": {"300 K": [1.3, 1.3, 1.3, 1.6], "600 K": [1.3, 1.3, 1.3, 1.6], "900 K": [1.4, 1.4, 1.4, 1.6]}, "highest_power_factor_over_relaxation_time_1e10_W_per_m_K2_s": {"300 K": 6.0, "600 K": 17, "900 K": 28}, "doping_at_that_power_factor_per_cm3": {"300 K": 1e+20, "600 K": 4e+20, "900 K": 7e+20}, "seebeck_coefficient_at_that_power_factor_microvolt_per_K": {"300 K": 140, "600 K": 128, "900 K": 147}, "gap_of_these_bands_eV": 3.87}, "ground_state": {"method": "r²SCAN", "program": "dft", "energy_above_hull_meV_per_atom": 6, "magnetic_order": "none"}, "notes_on_the_results": {"notes": ["The bands have a gap of 3.87 eV, against a gap of 3.88 eV without spin–orbit coupling.", "Within 0.3 eV of their top, the valence bands have maxima at Γ (one valley)."]}, "run_times": {"this_property": ["r²SCAN+SOC single point with band energies, 3 runs (12 atoms, 64 k-points): from 20 s (bands at 86 k-points) to 42 s (bands at 290 k-points) on 16 vCPUs (AMD EPYC), summing to 87 s.", "BoltzTraP2, band interpolation and Boltzmann transport (12 atoms, 18 bands, 430 irreducible k-points): 9 s on 4 vCPUs (Intel Xeon).", "BoltzTraP2, band interpolation and search for valleys (12 atoms, 18 bands, 430 irreducible k-points): 4 s on 4 vCPUs (Intel Xeon).", "Together these used 24 vCPU-minutes."]}}